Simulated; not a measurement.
{"formula": "Rb2PdS2", "space_group": "Immm", "property": "relaxed structure and formation energy", "method": {"name": "r²SCAN+rVV10", "program": "dft"}, "notes": ["A learned potential took the relaxation's first steps, and DFT finished it. No distortion of lower symmetry was looked for, except any that an order of spins or orbitals brings, so the crystal may be unstable against one.", "The hull is built from a list of measured and predicted phases of these elements, in the same method. Most of those were relaxed by a learned potential and then loosely by DFT, which in a few left the potential's cell as it was.", "In our tests the cohesive energies of 22 transition metals missed by 0.4 eV per atom on average, and a compound carries its elements' errors in proportion.", "The formation energy is relative to bcc Rb, fcc Pd (ferromagnetic in r²SCAN+rVV10, unlike the real metal; the moments lower that metal by about 10 meV per Pd atom) and orthorhombic S₈.", "The gap in r²SCAN+rVV10 is typically 20 to 30% too narrow, by our tests."], "caution": "Some of these results are doubtful; see the notes after them.", "values": {"formation_energy_eV_per_atom": -1.072, "energy_above_hull_meV_per_atom": 0, "cohesive_energy_eV_per_atom": 3.52, "band_gap_eV": 1.32, "gap_is_direct": false, "least_direct_gap_eV": 1.83, "density_g_per_cm3": 4.39, "volume_Å3_per_atom": 25.85, "magnetic_order": "none", "dimensions_of_bonding": 3, "is_polar": false, "nearest_neighbours_Å": {"Pd–S": 2.38, "Rb–S": 3.35}, "neighbours": {"Rb": "6 S (4 at 3.35 and 2 at 3.39 Å)", "Pd": "4 S at 2.38 Å [PdS₄ square, angles 81 to 99°]", "S": "2 Pd at 2.38 Å (99° apart) and 6 Rb (4 at 3.35 and 2 at 3.39 Å)"}, "shortest_distances_of_other_pairs_Å": {"Rb–Pd": 3.52, "Rb–Rb": 3.64, "Pd–Pd": 3.64}, "lowest_mixture_of_other_formulas": [{"formula": "Rb2Pd3S4", "space_group": "Fddd", "share_of_atoms": 0.6, "formation_energy_eV_per_atom": -0.852, "structure_is_from": "the Materials Project"}, {"formula": "Rb2S", "space_group": "Fm-3m", "share_of_atoms": 0.4, "formation_energy_eV_per_atom": -1.227, "structure_is_from": "the Materials Project"}], "energy_above_that_mixture_meV_per_atom": -70}, "structure": {"cell": {"a": 3.636, "b": 7.295, "c": 9.745}, "sites": [["Rb", "4i", 0, 0, 0.3094], ["Pd", "2b", 0, 0.5, 0.5], ["S", "4g", 0, 0.2112, 0]], "relaxed_in": "r²SCAN+rVV10", "before_relaxation": {"source": "a calculated one, made by putting other elements into a structure from the Materials Project or the Crystallography Open Database and relaxing it with the learned potential PET-OMat", "space_group": "Immm", "cell": {"a": 3.696, "b": 7.418, "c": 9.946}, "sites": [["Rb", "4i", 0, 0, 0.3094], ["Pd", "2b", 0, 0.5, 0.5], ["S", "4g", 0, 0.2068, 0]]}}, "notes_on_the_results": {"notes": ["Through its 4 S, Pd shares edges with 2 Pd. That count leaves out Rb.", "Learned potentials relaxed some other structures of this formula and put them higher, and DFT didn't calculate them, so one may still be lower. The nearest is in space group Cmc2_1, and is estimated to lie about 30 meV per atom higher.", "The relaxed crystal is itself among the listed phases, one built by analogy with a form of Rb₂PtS₂.", "No moments survive from a start with parallel spins.", "The band gap is indirect, from Γ to a point near k = (0.26, 0.5, 0). The least direct gap lies at the zone-boundary point k = (0.5, 0.5, 0.5). Here k is in the reciprocal axes of the conventional cell."], "on_the_method": {"known_error": "On compounds with a large volume per atom in our tests, it missed measured formation enthalpies by 0.06 eV per atom and volumes by 1.7% on average. Its competing phases and elements may have used any of our builds. Put on one zero, their energies agreed within 0.13 meV per atom in nine of ten, but about one magnetic run in fifty ended in another state."}}, "run_times": {"relaxation_and_ground_state": ["r²SCAN+rVV10 single point, 2 runs (5 atoms): 5 s (288 k-points) and 11 s (81 k-points, spin-polarised) on 4 vCPUs (AMD EPYC).", "r²SCAN+rVV10 relaxation (5 atoms, 81 k-points, 5 steps): 6 s on 4 vCPUs (AMD EPYC).", "r²SCAN+rVV10 single point with band energies, 3 runs (5 atoms, 80 k-points): from 4 s (bands at 30 k-points) to 9 s (bands at 64 k-points) on 4 vCPUs (AMD EPYC), summing to 21 s.", "Together these used 2.9 vCPU-minutes."]}}